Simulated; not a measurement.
{"formula": "Y4InSnN", "space_group": "Cmcm", "property": "plasma frequency and Fermi velocity", "method": {"name": "r²SCAN", "program": "The DFT code and BoltzTraP2 26.3.1", "known_error": "In our tests on 28 metals, its plasma frequencies missed the measured ones by 13% in the median and were mostly too high, most of all in the magnets Fe and FeSn, at 1.7 and 2.6 times the measured."}, "notes": ["BoltzTraP2 interpolated the bands from 707 irreducible k-points. The sums over the Fermi surface are at 300 K, without spin–orbit coupling. The plasma frequency is Drude's, unscreened. All electrons are taken to have one mean free path λ, which isn't calculated. Correlations that make electrons heavier are left out."], "caution": "Some of these results are doubtful; see the notes after them.", "structure": {"cell": {"a": 6.639, "b": 16.077, "c": 6.638}, "sites": [["Y", "4c", 0, 0.0875, 0.25], ["Y", "4c", 0, 0.4107, 0.25], ["Y", "8d", 0.25, 0.25, 0], ["In", "4c", 0, 0.8896, 0.25], ["Sn", "4c", 0, 0.6092, 0.25], ["N", "4c", 0, 0.2514, 0.25]], "relaxed_in": "r²SCAN", "starting_structure": "a calculated one from the Alexandria database"}, "values": {"plasma_frequency_eV": 1.09, "rms_fermi_velocity_1e5_m_per_s": 3.42, "resistivity_times_mean_free_path_1e-16_ohm_m2": 156, "lowest_plasma_frequency_eV": 0.95, "highest_plasma_frequency_eV": 1.32, "resistivity_times_mean_free_path_along_best_axis_1e-16_ohm_m2": 121, "resistivity_times_mean_free_path_along_worst_axis_1e-16_ohm_m2": 184}, "ground_state": {"method": "r²SCAN", "program": "dft", "energy_above_hull_meV_per_atom": 42, "magnetic_order": "none"}, "notes_on_the_results": {"notes": ["The plasma frequency is 1.32 eV along b, 0.95 along c and 0.95 along a, with a root mean square of 1.09. On their own k-mesh, these sums have 0.098 states per eV and atom at the Fermi level.", "The resistivity times λ is 121 × 10⁻¹⁶ Ω m² along b, 182 along c and 184 along a, with a harmonic mean of 156.", "In this method it has few carriers, whose number rests on a slight overlap of the bands, so these figures are only rough.", "The remaining notes are on the crystal's structure and ground state.", "The ground state's bands, in r²SCAN, touch or overlap only slightly, and that functional can close a real gap."]}, "run_times": {"this_property": ["r²SCAN single point with band energies, 7 runs (14 atoms, 144 k-points): from 13 s (bands at 42 k-points) to 72 s (bands at 320 k-points) on 16 vCPUs, summing to 4.0 min.", "BoltzTraP2, band interpolation and Boltzmann transport, 4 runs (14 atoms, 7 bands): from 2 s (42 irreducible k-points) to 4 s (707 irreducible k-points) on 4 vCPUs (Intel Xeon), summing to 10 s.", "Together these used 64 vCPU-minutes."]}}